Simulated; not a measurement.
{"formula": "UAs2O6", "space_group": "C2/m", "property": "effective masses", "method": {"name": "r²SCAN+rVV10 without spin–orbit coupling or phonons, as the bare bands' conductivity masses, averaged over each edge's carriers at 300 K", "program": "The DFT code and BoltzTraP2 26.3.1"}, "notes": ["The layers lie in the ab plane.", "A carrier's mass is the harmonic mean over directions.", "The distance to the next band is the least at one k-point, among the states within 0.1 eV of the edge.", "Values are capped at 50 mₑ. A heavier mass is only rough, and the interpolation's noise can make it far too light.", "In reality an actinide's 5f bands are much changed by spin–orbit coupling and by correlation, which are left out, so the figures for any edge that is made of them are only a rough guide.", "Coordinates of k are in the reciprocal axes of the conventional cell.", "The remaining notes are on the crystal's structure and ground state.", "Where empty 5f levels set the gap, that in r²SCAN+rVV10 can be far narrower than a hybrid functional's, and we haven't tested it against measurement.", "With spin–orbit coupling a gap in r²SCAN+rVV10 is usually too narrow, so it needn't be nearer the real one than the gap without."], "caution": "Some of these results are doubtful; see the notes after them.", "structure": {"cell": {"a": 12.919, "b": 3.976, "c": 4.884, "beta": 102.12}, "sites": [["U", "2a", 0, 0, 0], ["As", "4i", 0.3019, 0, 0.2338], ["O", "4i", 0.0845, 0, 0.3422], ["O", "4i", 0.2047, 0, 0.8958], ["O", "4i", 0.4232, 0, 0.1242]], "relaxed_in": "r²SCAN+rVV10", "starting_structure": "a calculated one, made by putting other elements into a structure from the Materials Project or the Crystallography Open Database and relaxing it with the learned potential PET-OMat"}, "values": {"electron_mass_mₑ": 17, "electron_masses_by_direction_mₑ": {"along b": 6.1, "at 24° from c": "over 50", "at 14° from [101]": "over 50"}, "electron_mass_within_layers_mₑ": 12, "electron_density_of_states_mass_mₑ": 28, "effective_density_of_conduction_states_at_300_K_per_cm3": 3.7e+21, "conduction_bottom_at": "Γ", "distance_to_the_next_conduction_band_eV": 0.0, "hole_mass_mₑ": 1.4, "hole_masses_by_direction_mₑ": {"at 2° from [10−1]": 1.0, "along b": 1.3, "at 21° from the normal to the ab plane": 3.5}, "hole_mass_within_layers_mₑ": 1.2, "hole_density_of_states_mass_mₑ": 1.6, "effective_density_of_valence_states_at_300_K_per_cm3": 5e+19, "valence_top_at": "Γ", "distance_to_the_next_valence_band_eV": 0.82}, "ground_state": {"method": "r²SCAN+rVV10", "program": "dft", "energy_above_hull_meV_per_atom": 23, "magnetic_order": "none"}, "notes_on_the_results": {"notes": ["Electrons, whose edge lies at Γ: 6.06 mₑ along b, 140 at 24° from c and 380 at 14° from [101], with a harmonic mean of 17.1. Within the layers the mass runs from 6.06 mₑ along b to 230 along a, with a harmonic mean of 11.8, or 10.8 with the heavier counted as 50. Their density-of-states mass, with all bands and valleys, is 28.1 mₑ. At the edge's own wavevector, the next band lies 0.04 eV higher. Among the states within 0.1 eV of the edge, that vertical distance falls to zero.", "With spin–orbit coupling the conduction bottom is at a point near k = (0.92, 0.42, −0.5), so the electrons' masses may differ from these."], "on_the_method": {"known_error": "We have no test on bands as narrow as its electrons', whose masses depend strongly on the functional, and whose real carriers often hop as small polarons."}}, "run_times": {"this_property": ["r²SCAN+rVV10 single point with band energies, 5 runs (9 atoms, 100 k-points): from 3 s (bands at 290 k-points) to 9 s (bands at 109 k-points) on 16 vCPUs, summing to 27 s.", "BoltzTraP2, band interpolation and Boltzmann transport (9 atoms, 5 bands, 576 irreducible k-points): 8 s on 4 vCPUs (Intel Xeon).", "Together these used 7.7 vCPU-minutes."]}}